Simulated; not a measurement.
{"formula": "Tl2BiSbSe4", "space_group": "Imma", "property": "electric field gradients and quadrupole couplings", "method": {"name": "r²SCAN+rVV10", "program": "dft", "known_error": "In our tests on 74 crystals, 83 quadrupole couplings of various elements lay typically 10% from the measured ones, and within 25% four times in five, though small ones can be far off."}, "notes": ["The gradients are for atoms at rest. Vzz is the tensor's principal value of largest size. A coupling is the size of eQVzz/h, for the isotope's tabulated quadrupole moment Q (Stone, IAEA, INDC(NDS)-0833, 2021, and for Bi arXiv:2503.19488). A site's number counts its element's sites in the structure's order. The gradients are calculated with harder PAW data than usual, which can change the gradients at elements other than Bi by about a tenth.", "Spin–orbit coupling is left out, which can move the gradients at and beside Tl, Bi and Sb. In our tests it moved some heavy elements' by next to nothing, and Bi's in Bi₂Se₃ by over half."], "caution": "The crystal's structure or ground state is in some doubt; see the notes after the results.", "values": {"sites": {"Tl1": {"Vzz_1e21_V_per_m2": 3.58, "asymmetry": 0.27}, "Tl2": {"Vzz_1e21_V_per_m2": 3.79, "asymmetry": 0.23}, "Bi": {"Vzz_1e21_V_per_m2": 4.22, "asymmetry": 0.07, "Vzz_axis": "at 49° to its shortest bond (to Se)", "isotope": "209Bi", "quadrupole_coupling_size_MHz": 43.0, "highest_NQR_line_MHz": 7.17}, "Sb": {"Vzz_1e21_V_per_m2": 2.6, "asymmetry": 0.07, "isotope": "121Sb", "quadrupole_coupling_size_MHz": 34.2, "highest_NQR_line_MHz": 10.2}, "Se1": {"Vzz_1e21_V_per_m2": -5.16, "asymmetry": 0.4}, "Se2": {"Vzz_1e21_V_per_m2": -5.03, "asymmetry": 0.57}}}, "structure": {"cell": {"a": 8.604, "b": 8.688, "c": 12.228}, "sites": [["Tl", "4a", 0, 0, 0], ["Tl", "4c", 0.25, 0.25, 0.25], ["Bi", "4b", 0, 0, 0.5], ["Sb", "4d", 0.25, 0.25, 0.75], ["Se", "8h", 0, 0.0227, 0.742], ["Se", "8i", 0.2337, 0.25, 0.5116]], "relaxed_in": "r²SCAN+rVV10", "starting_structure": "a calculated one from the Alexandria database"}, "ground_state": {"method": "r²SCAN+rVV10", "program": "dft", "energy_above_hull_meV_per_atom": 18, "magnetic_order": "none"}, "notes_on_the_results": {"notes": ["Among the atoms of Bi, Vzz lies along 2 different directions.", "By Löwdin's projections, Bi's p orbital along the axis of Vzz holds 0.77 electrons, and the two across it 0.77 each on average. These counts move charge from anions to cations, so they compare only between sites with like neighbours, and to about 0.03 electron. In our tests an imbalance of under 0.2 electron followed the gradient poorly.", "At Tl1, Tl2, Sb, Se1 and Se2, a coarser mesh of k-points may change the gradient by up to a quarter, or by 0.04 × 10²¹ V/m² where it is small.", "The remaining notes are on the crystal's structure and ground state.", "The ground state's bands, in r²SCAN+rVV10, touch or overlap only slightly, and that functional can close a real gap."]}, "run_times": {"this_property": ["r²SCAN+rVV10 single point with electric field gradients, 2 runs (16 atoms, 800 eV cutoff): 65 s (192 k-points) and 2.0 min (432 k-points) on 16 vCPUs (Intel Xeon).", "r²SCAN+rVV10 single point (16 atoms, 192 k-points): 51 s on 16 vCPUs (Intel Xeon).", "Together these used 64 vCPU-minutes."]}}